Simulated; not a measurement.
{"formula": "Na6MnS4", "space_group": "P6_3mc", "property": "lattice thermal conductivity", "of": {"temperature_K": 600}, "method": {"name": "the phonons' Boltzmann equation with three-phonon, four-phonon and isotope scattering but none by spins, and wave-like tunnelling between branches, on forces from r²SCAN", "program": "The DFT code, phono3py 4.13 and FourPhonon 1.3, with our own scripts for the force constants", "known_error": "In our tests near 300 K, some in PBEsol, crystals that were too anharmonic for this method or had imaginary modes came out at 0.3 to 4 times the measured value."}, "notes": ["An element's sites are numbered in the order in which the structure lists them.", "Wavevectors q are in the reciprocal axes of the conventional cell.", "The remaining notes are on the crystal's structure and ground state.", "r²SCAN can choose the wrong magnetic order, or give one to a crystal that really has none."], "caution": "Some of these results are doubtful; see the notes after them.", "values": {"conductivity_W_per_m_K": null}, "structure": {"cell": {"a": 8.956, "c": 6.919}, "sites": [["Na", "6c", 0.1464, 0.8536, 0], ["Na", "6c", 0.4679, 0.5321, 0.3312], ["Mn", "2b", "1/3", "2/3", 0.7137], ["S", "2b", "1/3", "2/3", 0.0617], ["S", "6c", 0.1862, 0.8138, 0.6049]], "relaxed_in": "r²SCAN", "starting_structure": "a measured one from the Crystallography Open Database"}, "ground_state": {"method": "r²SCAN", "program": "dft", "energy_above_hull_meV_per_atom": 0, "magnetic_order": "antiferromagnetic"}, "notes_on_the_results": {"notes": ["The conductivity isn't settled, since in displacements as large as thermal motion's at 600 K the cubic forces are 35.5% of the harmonic ones, and we trust force constants of the lattice at rest only up to 30%. The fitted force constants give no imaginary phonon.", "Its phonons' widths are on average 9.6% of their frequencies, where we trust this perturbation theory only up to 8%. Without four-phonon scattering, whose calculated rates are unsure once they are so high, the mean width would be 5.5%. The solution itself came to 0.92 W/(m K), as a mean over directions. That and the figures below may be far off, and count as no values. In our tests, crystals that were too anharmonic mostly came out at 0.4 to 0.9 times their measured conductivities, but CuI at 4 times. The force constants were fitted to the forces in 32 randomly displaced supercells, with Born charges found by perturbation theory with PBEsol+U, on the crystal as relaxed in that, with a U of 3.9 eV on Mn.", "By direction, the solution came to 0.90 W/(m K) in the plane of a and b, and 0.95 along c.", "The forces are those of the antiferromagnetic state that was calculated, at 0 K. Its spins then have less symmetry than the crystal, so the fit averages the force constants over their domains, and misses the harmonic forces by 0.2%. Heat that the spins carry is left out, and so is their scattering of phonons. That scattering would lower the lattice's part, above all where the spins are disordered. In our test at 300 K, MnF₂, MnO and MnTe, and NiO and Fe₂O₃ with a U, came out at 0.7 to 1.4 times their measured conductivities, but Cr₂O₃ at 3.4 times.", "The heat capacity is 1.86 MJ/(m³ K). In displacements as large as classical thermal motion's, the cubic forces are 35% of the harmonic ones. The strongest bonds set that figure, which says little of a loosely held atom. Over all the modes, most of which carry little heat, the phonons' widths are on average 9.6% of their frequencies, and would be 5.5% without four-phonon scattering. Four-phonon collisions make 22% of the scattering of those that carry the heat.", "Half of the heat is carried by phonons below 43 cm⁻¹, and nine tenths below 135, in a spectrum that reaches 334 and whose widest gap runs from 259 to 292. Half is carried by free paths of over 7.4 nm, in modes that hold 0.54% of the heat capacity. Half is carried by phonons that are faster than 2.4 km/s, and half by those that live longer than 2.8 ps. These medians follow whichever modes still carry the heat, so more scattering can raise them.", "By frequency, in steps of 20 cm⁻¹ from zero, the shares of the heat are 11, 35, 25, 10, 5, 2, 2, 3, 2 and 2%, with 3% above 200. By branch, counted from the lowest at each wavevector, the first 6 carry 20, 28, 28, 3, 3 and 2%, and the other 60 together 17%.", "These are the 8 modes with the largest shares of the heat on this mesh of 343 wavevectors, each with its number of equivalent wavevectors, its frequency, speed and lifetime, and their joint share: branch 3 at q = (1/7, 0, 1/7), ×12, 43 cm⁻¹, 4.3 km/s, 3.9 ps, 7.6%; branch 3 at q = (1/7, 0, 0), ×6, 31 cm⁻¹, 4.9 km/s, 5.8 ps, 7.4%; branch 2 at q = (1/7, 0, 1/7), ×12, 26 cm⁻¹, 2.7 km/s, 7.5 ps, 5.8%; branch 2 at q = (1/7, 0, 0), ×6, 16 cm⁻¹, 2.5 km/s, 15 ps, 5.1%; branch 3 at q = (0, 0, 1/7), ×2, 34 cm⁻¹, 4.8 km/s, 7.3 ps, 3.9%; branch 1 at q = (1/7, 0, 1/7), ×12, 23 cm⁻¹, 2.4 km/s, 6.4 ps, 3.9%; branch 1 at q = (1/7, 0, 0), ×6, 15 cm⁻¹, 2.4 km/s, 9.1 ps, 2.8%; branch 2 at q = (1/7, 1/7, 1/7), ×12, 33 cm⁻¹, 2.4 km/s, 4.5 ps, 2.1%. The modes nearest Γ also stand for the longer waves that the mesh misses, so their shares, and those of the lowest frequencies, depend on the mesh. The four-phonon rates are sampled at random, so the lifetime and share of a mode that is scattered mostly that way can be far off.", "It would be 17% higher without four-phonon scattering, the same with one isotope of each element, and the same by relaxation times, which treat every collision as resisting the flow. Tunnelling between modes gives 49% of it, or 0.45 W/(m K), which is left out of the shares of the heat above. Our own correction for the longest sound waves, which phono3py's mesh samples poorly, gives 8% of the conductivity. In grains of 100 nm, whose walls scatter every phonon, it is 0.86 W/(m K), or 93% as much. That includes 0.45 W/(m K) of tunnelling, which was calculated again with the walls' scattering added to the modes' widths. Of the heat in those grains, tunnelling aside, half is carried below 43 cm⁻¹ and nine tenths below 144, and the lowest three branches carry 72%. With tunnelling, the conductivity within such a grain is 0.85 W/(m K) along a, 0.85 along b and 0.88 along c. Tunnelling isn't calculated again for the mean values without four-phonon scattering and with one isotope of each element, but is held at 0.45 W/(m K).", "By the fitted force constants, the lowest optical mode at Γ is 78 cm⁻¹, with 52% of its kinetic energy on Na (28% on Na2 and 24% on Na1) and 47% on S (33% on S1 and 14% on S2); and the lowest mode of the waves that double the cell, at M, is 43 cm⁻¹, moving the atoms mostly perpendicular to c, with 39% of its kinetic energy on Na (24% on Na2 and 16% on Na1), 38% on S (29% on S2) and 23% on Mn. A mode can be low because its atoms are heavy, so these shares needn't show which atom is held most loosely.", "At 600 K its phonons are strongly damped. Heat then also shifts their frequencies, which is left out, and can change the value by a third or more.", "A separate calculation of its harmonic spectrum, by frozen waves, found no imaginary mode at its own wavevectors.", "The remaining notes are on the crystal's structure and ground state.", "Learned potentials relaxed some other structures of this formula and put them higher, and DFT didn't calculate them, so one may still be lower.", "Without a U, the gap in r²SCAN of a compound with moments on an open d shell can be several times too narrow."]}, "run_times": {"this_property": ["Drawing of randomly displaced supercells: 3 s on 4 vCPUs (Intel Xeon).", "r²SCAN single point, 36 runs (spin-polarised): from 39 s (220 atoms, 1 k-point) to 5.7 min (220 atoms, 2×2×2 k-mesh) on 16 vCPUs, summing to 57 min.", "PBEsol+U single point, 2 runs (44 atoms, spin-polarised): 24 s (16 k-points) and 59 s (45 k-points) on 16 vCPUs (AMD EPYC).", "PBEsol+U relaxation (44 atoms, 16 k-points, spin-polarised, 4 steps): 36 s on 16 vCPUs (AMD EPYC).", "PBEsol+U single point with band energies, 2 runs (44 atoms, 45 k-points, spin-polarised): 83 s (bands at 11 k-points) and 2.7 min (bands at 50 k-points) on 16 vCPUs (AMD EPYC).", "PBEsol+U DFPT permittivity and Born charges with their ground state (44 atoms, 3×3×3 k-mesh, further k-points of its own for the field's response, spin-polarised): 5.8 min on 16 vCPUs (AMD EPYC).", "phono3py and FourPhonon, phonon Boltzmann transport with three-phonon scattering and randomly sampled four-phonon processes, after a fit of force constants to given forces (22 atoms, 343 three-phonon q-points): 2.6 min on 16 vCPUs (Intel Xeon).", "Together these used 19 vCPU-hours."]}}